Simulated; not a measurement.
{"material": "amorphous SiO₂/largely crystalline HfO₂ with an oxide layer of 50% Al and 50% Ba", "family": "dipole layers between amorphous silica and largely crystalline hafnia", "design": {"dopant": "Ba", "codopant": "Al", "share": 50}, "added_cations_1e14_per_cm2": {"Al": 3.63, "Ba": 3.63}, "method": "Learned potentials made this structure. NEP89 quenched the two films, and PET-MAD relaxed them, and then, with every mass set to 25 u, melted the middle of the stack at 5000 K, held it at 3200 K for 4.5 ps, cooled it to 1400 K in 9 ps and then to 100 K, and relaxed it. r²SCAN at 500 eV (PAW, Γ point, dipole correction) then relaxed it for up to 12 steps, towards 0.12 eV/Å. Atoms tagged 0 stayed where the potentials put them, and those tagged 2 moved as one body. The undoped stacks' and crystalline oxides' values were calculated beforehand in the DFT code, with the same PAW files. A threshold shift is the vacuum step of a blank, which is the same stack with a layer of HfO₂, less this stack's.", "check_against_measurements": "This method missed its check: for six elements, differences between mean shifts were 0.32 V off, where 0.25 was allowed and predicting no change gives 0.44. That supports a large change's direction, and not its size. The other quantities are unchecked. Measured with Al alone, in other stacks: +40 mV for each 10¹⁴/cm² (Suarez-Segovia et al., IEEE Electron Device Letters), and +0.12 V for 0.56 nm of its oxide (Zheng et al., IEEE Transactions on Electron Devices, 2022). No measured shift was compared for Ba.", "limits": "There is no silicon channel, gate metal or fixed charge, and the layer was put at the interface by hand. The potentials have no explicit long-range electrostatics. PET-MAD's energies favour large dipoles more than r²SCAN's do, so it probably exaggerates differences between layers. The slab's free faces can set its gap. The melt's height is fixed by an assumed volume for each oxide, which the added thickness mostly repeats.", "note": "This is one small glass. Its step scatters from glass to glass by 0.6 to 1.2 V, depending on the layer, so only the mean of many is a prediction. A state's shares are as the DFT code divides it among the atoms, and another division would give other shares.", "zero_of_the_shifts": "The blank only adds HfO₂ to HfO₂, which should shift nothing, yet its vacuum step lies 0.26 ± 0.05 V from that of the stack with no layer, for an unknown cause. So the zero of these shifts is unsure by about that much, and those from the blank were mostly more negative than the measured ones.", "threshold_shift_of_all_cells_V": {"mean": -0.695, "standard_error": 0.081, "cells": 128, "mean_from_the_stack_with_no_layer": -0.43}, "r2SCAN": {"vacuum_step_hafnia_less_silica_eV": -0.653, "slab_gap_eV": 3.5, "highest_filled_state_shares": {"O": 0.94, "Si": 0.0, "Hf": 0.06, "Ba": 0.0, "Al": 0.0}, "lowest_empty_state_shares": {"O": 0.47, "Si": 0.0, "Hf": 0.53, "Ba": 0.0, "Al": 0.0}, "threshold_shift_V": -1.022, "largest_force_left_eV_per_angstrom": 0.077, "dopants": {"Al": {"effective_coordination_number": 3.93, "oxygen_bond_angstrom": 1.761, "share_of_its_oxygens_on_Si": 0.25, "share_of_its_oxygens_on_Hf": 0.81}, "Ba": {"effective_coordination_number": 5.73, "oxygen_bond_angstrom": 2.718, "share_of_its_oxygens_on_Si": 0.47, "share_of_its_oxygens_on_Hf": 0.58}}, "Si_O_Si_bridges": 44, "oxygens_on_one_Si": 8, "O_O_bonds": 0}, "structure_from_the_learned_potentials": {"cell_angstrom": [10.5, 10.5, 29.0], "elements": "O O O Si O O O Si Si Si O O O O Si O O O O O O O O O O Si Si O O O Si Si O Si O O Si O O O Si Si Si O Si O O Si O O O O O O O O Si O Si O O Si Si O Si O Si Si O Si O O O Hf O O Hf O O Hf O O O Hf O O Hf Hf Hf O O Hf Hf O O O Hf Hf O O O O O O O Hf O Hf Hf Hf O O O O O O O Hf O O Hf O O Hf O Hf O O O Hf Hf O Hf O O O O O O O O Hf Hf O Ba Al Al O O O O O O O Al O O Ba O Al Ba Ba", "tags": "100111011010110110000010100110101110001000001010011100100010110000110111221221111112122221112211212222122111121212221111221121111111212112222121111111111111111111", "positions_angstrom": [[6.503, 1.222, 11.645], [8.244, 7.063, 5.012], [1.873, 1.411, 6.831], [3.145, 5.024, 10.957], [2.041, 4.282, 11.861], [2.422, 6.037, 9.918], [1.326, 9.439, 7.1], [7.493, 6.77, 10.673], [9.759, 2.65, 9.422], [7.905, 9.722, 8.307], [5.851, 1.894, 14.536], [9.821, 8.393, 6.29], [3.634, 8.498, 11.41], [9.952, 8.768, 15.782], [4.308, 3.884, 6.22], [2.254, 0.071, 12.034], [6.157, 2.489, 9.341], [9.495, 9.501, 8.637], [7.973, 9.884, 5.096], [5.726, 4.216, 5.497], [7.394, 2.097, 5.364], [3.8, 10.243, 7.325], [7.669, 5.692, 11.868], [7.485, 3.846, 7.413], [7.526, 6.024, 9.221], [7.238, 3.66, 5.8], [0.405, 1.994, 6.58], [0.607, 2.68, 10.311], [6.038, 7.488, 10.881], [1.698, 5.361, 7.567], [4.75, 7.39, 11.88], [2.68, 9.256, 7.948], [9.876, 4.367, 11.883], [2.215, 9.259, 11.077], [8.584, 1.793, 10.133], [7.784, 0.582, 7.426], [1.443, 4.853, 6.036], [3.001, 4.612, 5.526], [0.516, 2.324, 12.867], [8.394, 4.509, 5.022], [8.338, 4.94, 8.271], [3.43, 1.327, 7.22], [1.965, 6.646, 8.506], [0.536, 7.417, 8.563], [7.002, 1.309, 10.146], [4.382, 4.26, 7.824], [9.303, 4.186, 9.281], [0.031, 8.687, 7.693], [7.431, 8.528, 7.268], [2.325, 9.64, 9.504], [4.069, 5.943, 11.88], [0.873, 8.375, 11.356], [0.649, 3.451, 5.943], [0.347, 5.81, 5.233], [7.014, 10.229, 9.568], [4.195, 2.248, 6.133], [9.213, 5.822, 5.548], [9.158, 5.789, 7.175], [0.677, 3.442, 11.741], [9.852, 1.128, 5.7], [5.121, 7.677, 13.423], [9.768, 9.878, 14.632], [8.248, 0.815, 5.872], [3.086, 7.684, 7.887], [8.273, 8.459, 5.853], [10.147, 2.132, 7.976], [9.905, 8.111, 12.033], [4.704, 3.172, 9.046], [3.798, 1.894, 8.693], [8.995, 5.388, 12.776], [8.718, 7.863, 10.906], [4.136, 3.916, 10.346], [9.179, 1.003, 21.713], [5.256, 9.839, 22.413], [4.401, 4.742, 14.377], [3.982, 2.697, 23.611], [5.455, 6.16, 22.101], [8.323, 9.591, 19.819], [9.544, 7.91, 21.417], [5.28, 5.838, 17.719], [3.943, 1.762, 16.816], [8.061, 8.394, 17.644], [10.108, 5.858, 20.053], [2.875, 7.722, 23.357], [3.192, 6.568, 17.895], [1.087, 4.373, 21.918], [5.349, 2.627, 22.071], [7.809, 0.96, 23.249], [0.418, 6.369, 21.901], [2.109, 4.105, 18.612], [2.932, 1.744, 14.306], [9.806, 9.301, 17.945], [2.635, 4.376, 23.22], [3.436, 9.677, 23.806], [8.967, 3.87, 21.46], [7.365, 6.699, 21.006], [0.017, 2.571, 22.178], [2.227, 0.919, 16.136], [6.054, 8.108, 22.902], [6.904, 5.947, 23.598], [3.841, 4.28, 21.575], [6.369, 4.345, 21.694], [9.879, 4.595, 18.0], [8.769, 9.481, 23.211], [1.181, 8.317, 22.448], [1.172, 5.883, 18.722], [0.592, 2.485, 20.16], [7.746, 0.993, 19.56], [8.454, 4.84, 19.68], [8.03, 7.581, 22.772], [3.379, 9.721, 15.8], [9.178, 2.63, 23.73], [8.329, 2.894, 19.165], [1.504, 2.706, 23.783], [1.605, 6.131, 23.662], [1.159, 0.714, 22.242], [5.602, 9.061, 20.419], [7.006, 7.985, 19.41], [5.429, 7.932, 18.156], [5.288, 3.835, 17.123], [10.266, 9.81, 21.649], [3.909, 7.75, 21.699], [0.891, 2.308, 16.656], [4.498, 3.022, 15.218], [6.193, 0.017, 23.988], [10.372, 2.644, 18.27], [7.251, 5.875, 18.414], [3.082, 9.11, 18.556], [5.713, 6.56, 15.938], [3.873, 7.704, 19.693], [2.727, 3.023, 20.055], [9.294, 0.814, 18.143], [7.941, 4.273, 23.096], [5.06, 6.103, 19.912], [6.472, 0.898, 21.684], [2.011, 6.699, 20.309], [8.586, 4.74, 14.15], [6.703, 2.712, 23.579], [9.334, 6.006, 23.108], [3.859, 0.9, 21.735], [4.06, 5.988, 23.62], [2.413, 8.182, 16.685], [2.734, 1.096, 23.381], [4.754, 2.746, 19.778], [8.717, 6.328, 16.097], [4.48, 6.47, 14.651], [5.062, 2.314, 18.107], [0.739, 0.211, 14.576], [1.179, 10.089, 17.293], [0.491, 9.691, 19.746], [9.632, 9.329, 13.058], [2.923, 7.068, 15.201], [8.446, 0.224, 14.915], [6.3, 1.048, 18.261], [1.912, 10.294, 18.949], [9.873, 6.761, 12.952], [0.587, 7.486, 17.652], [6.109, 9.773, 16.307], [2.585, 1.337, 19.042], [1.593, 1.077, 13.303], [8.167, 2.236, 13.428], [4.825, 0.056, 13.009]]}, "structure_after_r2SCAN": {"cell_angstrom": [10.5, 10.5, 29.0], "elements": "O O O Si O O O Si Si Si O O O O Si O O O O O O O O O O Si Si O O O Si Si O Si O O Si O O O Si Si Si O Si O O Si O O O O O O O O Si O Si O O Si Si O Si O Si Si O Si O O O Hf O O Hf O O Hf O O O Hf O O Hf Hf Hf O O Hf Hf O O O Hf Hf O O O O O O O Hf O Hf Hf Hf O O O O O O O Hf O O Hf O O Hf O Hf O O O Hf Hf O Hf O O O O O O O O Hf Hf O Ba Al Al O O O O O O O Al O O Ba O Al Ba Ba", "tags": "100111011010110110000010100110101110001000001010011100100010110000110111221221111112122221112211212222122111121212221111221121111111212112222121111111111111111111", "positions_angstrom": [[6.53, 1.193, 11.669], [8.244, 7.063, 5.012], [1.873, 1.411, 6.831], [3.149, 5.009, 10.956], [2.039, 4.24, 11.824], [2.446, 6.033, 9.911], [1.326, 9.439, 7.1], [7.588, 6.715, 10.741], [9.764, 2.631, 9.432], [7.905, 9.722, 8.307], [6.036, 1.692, 14.639], [9.821, 8.393, 6.29], [3.75, 8.44, 11.468], [10.051, 8.651, 15.914], [4.308, 3.884, 6.22], [2.4, 0.002, 12.099], [6.156, 2.47, 9.354], [9.495, 9.501, 8.637], [7.973, 9.884, 5.096], [5.726, 4.216, 5.497], [7.394, 2.097, 5.364], [3.8, 10.243, 7.325], [7.789, 5.607, 11.899], [7.485, 3.846, 7.413], [7.573, 6.022, 9.255], [7.238, 3.66, 5.8], [0.405, 1.994, 6.58], [0.608, 2.573, 10.327], [6.122, 7.395, 10.977], [1.698, 5.361, 7.567], [4.822, 7.291, 11.962], [2.68, 9.256, 7.948], [9.881, 4.137, 11.945], [2.334, 9.212, 11.12], [8.582, 1.77, 10.118], [7.784, 0.582, 7.426], [1.443, 4.853, 6.036], [3.001, 4.612, 5.526], [0.709, 2.2, 12.926], [8.394, 4.509, 5.022], [8.338, 4.94, 8.271], [3.43, 1.327, 7.22], [1.965, 6.646, 8.506], [0.536, 7.417, 8.563], [7.003, 1.29, 10.164], [4.382, 4.26, 7.824], [9.321, 4.173, 9.271], [0.031, 8.687, 7.693], [7.431, 8.528, 7.268], [2.398, 9.6, 9.537], [4.065, 5.886, 11.924], [0.983, 8.335, 11.386], [0.649, 3.451, 5.943], [0.347, 5.81, 5.233], [7.009, 10.214, 9.565], [4.195, 2.248, 6.133], [9.213, 5.822, 5.548], [9.158, 5.789, 7.175], [0.74, 3.298, 11.77], [9.852, 1.128, 5.7], [5.228, 7.508, 13.506], [9.945, 9.748, 14.738], [8.248, 0.815, 5.872], [3.086, 7.684, 7.887], [8.273, 8.459, 5.853], [10.147, 2.132, 7.976], [10.04, 7.997, 12.083], [4.713, 3.166, 9.046], [3.798, 1.894, 8.693], [9.102, 5.269, 12.809], [8.81, 7.81, 10.982], [4.154, 3.917, 10.339], [9.459, 0.672, 21.857], [5.535, 9.509, 22.558], [4.65, 4.528, 14.463], [4.261, 2.366, 23.756], [5.734, 5.83, 22.246], [8.576, 9.306, 19.958], [9.816, 7.588, 21.55], [5.567, 5.581, 17.826], [4.192, 1.519, 16.938], [8.345, 8.068, 17.809], [10.397, 5.532, 20.196], [3.155, 7.392, 23.502], [3.476, 6.285, 18.02], [1.367, 4.042, 22.063], [5.628, 2.296, 22.215], [8.089, 0.63, 23.394], [0.697, 6.039, 22.045], [2.394, 3.834, 18.756], [3.121, 1.556, 14.441], [10.066, 9.036, 18.072], [2.915, 4.045, 23.365], [3.716, 9.347, 23.951], [9.244, 3.554, 21.604], [7.653, 6.353, 21.138], [0.296, 2.24, 22.322], [2.485, 0.66, 16.274], [6.334, 7.778, 23.047], [7.183, 5.617, 23.743], [4.121, 3.95, 21.72], [6.649, 4.015, 21.838], [10.151, 4.302, 18.142], [9.049, 9.151, 23.356], [1.46, 7.987, 22.593], [1.437, 5.601, 18.84], [0.853, 2.198, 20.303], [7.995, 0.7, 19.701], [8.721, 4.547, 19.832], [8.31, 7.251, 22.917], [3.651, 9.469, 15.934], [9.457, 2.299, 23.875], [8.569, 2.605, 19.31], [1.784, 2.375, 23.928], [1.885, 5.801, 23.806], [1.439, 0.384, 22.387], [5.886, 8.738, 20.576], [7.29, 7.675, 19.562], [5.716, 7.649, 18.308], [5.559, 3.572, 17.238], [10.546, 9.48, 21.794], [4.188, 7.42, 21.844], [1.129, 2.022, 16.802], [4.708, 2.821, 15.345], [6.472, -0.314, 24.133], [10.627, 2.344, 18.424], [7.525, 5.575, 18.535], [3.362, 8.827, 18.73], [5.928, 6.357, 16.041], [4.147, 7.393, 19.843], [2.995, 2.734, 20.185], [9.553, 0.527, 18.287], [8.221, 3.943, 23.241], [5.338, 5.799, 20.031], [6.752, 0.568, 21.829], [2.276, 6.397, 20.431], [8.702, 4.665, 14.207], [6.982, 2.382, 23.724], [9.613, 5.676, 23.253], [4.138, 0.57, 21.88], [4.34, 5.658, 23.764], [2.71, 7.912, 16.84], [3.014, 0.766, 23.526], [5.011, 2.423, 19.888], [9.057, 6.055, 16.265], [4.695, 6.253, 14.751], [5.336, 2.034, 18.213], [0.942, 0.017, 14.665], [1.461, 9.779, 17.41], [0.753, 9.4, 19.874], [9.764, 9.136, 13.189], [3.132, 6.802, 15.326], [8.659, 0.159, 14.967], [6.57, 0.755, 18.374], [2.176, 10.003, 19.081], [10.082, 6.579, 12.888], [0.86, 7.197, 17.718], [6.404, 9.466, 16.431], [2.787, 1.071, 19.124], [1.763, 0.957, 13.427], [8.271, 2.129, 13.466], [4.972, -0.09, 13.121]]}, "run_times": ["melt and quench of 2 cells with the learned potential PET-MAD, 64 runs (162 atoms): 2,515 to 5,271 s each on 4 vCPUs (AMD EPYC, Intel Xeon).", "r²SCAN relaxation, 128 runs (162 atoms): 84 to 915 s each on 16 vCPUs (AMD EPYC, Intel Xeon).", "HSE06 single point, 4 runs (162 atoms): 379 to 1,149 s each on 16 vCPUs (AMD EPYC, Intel Xeon)."]}